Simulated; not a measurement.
{"material": "amorphous SiO₂/largely crystalline HfO₂ with an oxide layer of 75% Al and 25% Gd", "family": "dipole layers between amorphous silica and largely crystalline hafnia", "design": {"dopant": "Al", "codopant": "Gd", "share": 25}, "added_cations_1e14_per_cm2": {"Al": 5.44, "Gd": 1.81}, "method": "Learned potentials made this structure. NEP89 quenched the two films, and PET-MAD relaxed them, and then, with every mass set to 25 u, melted the middle of the stack at 5000 K, held it at 3200 K for 4.5 ps, cooled it to 1400 K in 9 ps and then to 100 K, and relaxed it. r²SCAN in VASP at 420 eV (PAW, Γ point, dipole correction) then relaxed it for up to 12 steps, towards 0.12 eV/Å. Atoms tagged 0 stayed where the potentials put them, and those tagged 2 moved as one body. A threshold shift is the vacuum step of a blank, which is the same stack with a layer of HfO₂, less this stack's. The learned potential is poor for open 4f shells, so it melted Y in place of Gd, and only the DFT relaxation tells the two apart. There Gd is trivalent, with its 4f electrons held in the core, so their levels are left out of the gap. Our DFT code has no PAW file of Eu, Gd or Yb with 4f in the core, so VASP calculated these cells. The undoped ones are our DFT code's.", "check_against_measurements": "This method missed its check: for six elements, differences between mean shifts were 0.32 V off, where 0.25 was allowed and predicting no change gives 0.44. That supports a large change's direction, and not its size. The other quantities are unchecked. Measured with Al alone, in other stacks: +40 mV for each 10¹⁴/cm² (Suarez-Segovia et al., IEEE Electron Device Letters), and +0.12 V for 0.56 nm of its oxide (Zheng et al., IEEE Transactions on Electron Devices, 2022). Measured with Gd alone, in other stacks: about −0.35 V from a cap of unknown dose, though +0.11 V without the gate's silicon overlayer (Caraveo-Frescas et al., Applied Physics Letters, 2012).", "limits": "There is no silicon channel, gate metal or fixed charge, and the layer was put at the interface by hand. The potentials have no explicit long-range electrostatics. PET-MAD's energies favour large dipoles more than r²SCAN's do, so it probably exaggerates differences between layers. The slab's free faces can set its gap. The melt's height is fixed by an assumed volume for each oxide, which the added thickness mostly repeats.", "note": "This is one small glass. Its step scatters from glass to glass by 0.6 to 1.2 V, depending on the layer, so only the mean of many is a prediction. A state's shares are of its weight inside VASP's PAW spheres, and another division would give other shares.", "zero_of_the_shifts": "The blank only adds HfO₂ to HfO₂, which should shift nothing, yet its vacuum step lies 0.26 ± 0.05 V from that of the stack with no layer, for an unknown cause. So the zero of these shifts is unsure by about that much, and those from the blank were mostly more negative than the measured ones. This layer's mean shift is negative from the blank and positive from the stack with no layer, so the calculation doesn't show which way it moves a threshold.", "threshold_shift_of_all_cells_V": {"mean": -0.094, "standard_error": 0.076, "cells": 127, "mean_from_the_stack_with_no_layer": 0.171}, "r2SCAN": {"vacuum_step_hafnia_less_silica_eV": -0.665, "slab_gap_eV": 4.079, "highest_filled_state_shares": {"O": 0.95, "Si": 0.0, "Hf": 0.04, "Gd": 0.0, "Al": 0.0}, "lowest_empty_state_shares": {"O": 0.15, "Si": 0.0, "Hf": 0.84, "Gd": 0.01, "Al": 0.0}, "threshold_shift_V": -0.828, "largest_force_left_eV_per_angstrom": 0.106, "dopants": {"Al": {"effective_coordination_number": 4.12, "oxygen_bond_angstrom": 1.795, "share_of_its_oxygens_on_Si": 0.21, "share_of_its_oxygens_on_Hf": 0.79}, "Gd": {"effective_coordination_number": 5.23, "oxygen_bond_angstrom": 2.3, "share_of_its_oxygens_on_Si": 0.27, "share_of_its_oxygens_on_Hf": 0.82}}, "Si_O_Si_bridges": 45, "oxygens_on_one_Si": 6, "O_O_bonds": 0}, "HSE06_on_that_structure": {"slab_gap_eV": 5.131}, "structure_from_the_learned_potentials": {"cell_angstrom": [10.5, 10.5, 29.0], "elements": "O Si Si O O Si Si O O Si O O Si O O O O O Si O O O O O O O O O Si O O Si O O O Si Si O O O Si O O O Si O O Si O O Si Si Si O Si O O O O Si O O Si Si Si O Si Si O O O O Hf Hf O Hf Hf O O O Hf Hf O O O O O O O O O O Hf O O O Hf Hf Hf O O O O O O Hf O Hf O O O O O O O O O Hf Hf Hf O O O Hf O O O Hf O O Hf Hf Hf O O Hf O O Hf O O Hf O Hf O O O O Gd Al O Al O Al Al O Al O Al O O Gd O O", "tags": "10001011111010010011000010101010111011110000100001011100011010100010011012111211221212221212222112122111222112121122222121111112121121222211112211111111111111111111", "positions_angstrom": [[0.077, 10.463, 10.208], [2.773, 7.508, 6.219], [5.548, 6.995, 7.023], [3.584, 1.217, 7.964], [2.636, 1.326, 10.362], [3.217, 6.475, 8.729], [0.015, 4.915, 10.679], [2.92, 2.844, 12.413], [4.514, 10.06, 10.138], [4.795, 9.78, 11.775], [8.289, 2.518, 9.325], [2.497, 7.604, 7.818], [2.601, 1.287, 11.985], [8.548, 8.969, 6.061], [0.393, 4.509, 6.798], [9.109, 10.117, 12.214], [6.854, 7.806, 7.535], [10.115, 5.268, 9.16], [3.989, 0.98, 9.51], [4.382, 8.357, 12.345], [9.142, 8.653, 8.631], [6.147, 5.694, 6.261], [2.276, 0.732, 5.832], [8.913, 0.657, 7.598], [1.437, 4.135, 10.791], [10.33, 0.14, 5.454], [1.116, 0.785, 12.495], [8.212, 4.478, 7.505], [0.197, 10.107, 11.798], [4.796, 1.503, 5.682], [9.289, 4.053, 11.294], [2.027, 4.667, 6.751], [2.736, 6.77, 10.328], [7.835, 1.9, 11.831], [5.156, 2.05, 9.91], [0.05, 9.358, 9.052], [5.393, 3.64, 9.712], [3.797, 0.369, 12.53], [6.367, 10.144, 12.109], [1.107, 8.714, 11.978], [6.69, 4.342, 6.962], [7.545, 0.778, 5.338], [4.416, 7.71, 6.067], [2.776, 3.269, 6.342], [7.734, 0.287, 11.543], [5.593, 3.934, 8.104], [2.401, 5.958, 5.783], [9.656, 5.201, 7.613], [9.346, 6.672, 7.002], [4.551, 2.881, 14.63], [8.824, 0.057, 6.066], [2.894, 4.236, 11.476], [1.316, 7.452, 10.908], [0.76, 8.037, 9.564], [1.202, 10.078, 6.159], [2.55, 5.073, 8.239], [4.798, 6.534, 8.383], [0.35, 6.285, 11.495], [4.08, 4.338, 10.378], [6.364, 1.635, 6.095], [6.685, 4.045, 10.618], [6.475, 1.238, 7.677], [8.036, 3.146, 10.809], [3.366, 1.736, 6.448], [7.773, 1.135, 8.66], [0.888, 9.844, 7.749], [7.185, 7.488, 15.187], [8.456, 7.984, 7.327], [6.737, 3.186, 5.85], [3.198, 5.192, 12.776], [7.628, 0.117, 9.913], [1.851, 8.677, 5.566], [4.457, 3.542, 19.514], [4.594, 2.221, 23.236], [8.168, 1.644, 18.273], [7.736, 3.132, 19.667], [0.814, 8.031, 16.692], [2.843, 1.072, 23.661], [2.0, 6.236, 17.703], [7.847, 7.243, 19.361], [2.841, 10.138, 22.133], [6.346, 10.137, 22.132], [0.685, 1.147, 18.137], [4.594, 3.474, 21.655], [5.562, 7.123, 15.085], [6.346, 8.764, 23.602], [9.844, 8.763, 23.613], [8.105, 8.726, 21.65], [2.886, 2.216, 19.382], [2.842, 6.325, 23.662], [4.628, 10.015, 17.987], [4.594, 0.749, 21.846], [9.841, 4.883, 22.138], [8.093, 6.002, 21.842], [6.345, 1.072, 23.66], [3.019, 7.368, 20.131], [1.488, 5.219, 16.087], [4.593, 7.471, 23.233], [1.426, 6.527, 19.576], [1.086, 8.725, 21.65], [8.096, 3.476, 21.653], [6.403, 9.652, 19.953], [5.958, 2.038, 19.472], [6.075, 1.632, 16.605], [1.093, 0.753, 21.844], [2.84, 4.885, 22.14], [4.592, 5.999, 21.847], [1.076, 3.214, 19.415], [6.264, 4.537, 20.022], [6.345, 3.513, 23.608], [3.075, 9.997, 20.022], [8.096, 0.752, 21.841], [2.166, 9.135, 17.48], [10.448, 7.555, 18.572], [1.092, 3.474, 21.657], [2.839, 8.765, 23.601], [6.344, 6.324, 23.66], [8.096, 2.219, 23.235], [6.344, 4.886, 22.137], [8.951, 6.151, 18.292], [4.595, 8.724, 21.65], [4.97, 6.97, 18.109], [0.959, 3.721, 17.459], [7.844, 2.804, 16.433], [6.86, 4.438, 15.744], [9.489, 10.01, 19.978], [10.238, 5.099, 19.786], [8.095, 7.471, 23.233], [9.344, 3.728, 15.428], [9.839, 3.511, 23.611], [6.365, 0.411, 18.232], [2.688, 0.359, 18.245], [1.09, 7.472, 23.234], [2.633, 4.688, 19.952], [9.84, 6.32, 23.662], [9.844, 10.133, 22.135], [9.843, 1.068, 23.662], [1.091, 6.0, 21.846], [4.47, 8.476, 19.469], [8.195, 4.198, 18.042], [10.038, 6.079, 16.364], [5.348, 5.689, 16.658], [2.843, 3.514, 23.612], [1.093, 2.218, 23.239], [4.661, 3.839, 17.507], [7.517, 6.653, 16.652], [1.724, 7.109, 15.109], [7.453, 9.053, 15.192], [3.637, 7.12, 13.947], [3.316, 3.916, 14.146], [8.932, 1.188, 15.814], [9.666, 0.905, 18.98], [10.23, 9.412, 15.94], [8.549, 5.352, 15.402], [8.61, 9.962, 16.119], [3.621, 5.321, 15.429], [8.089, 8.911, 19.713], [9.784, 2.402, 19.95], [4.496, 2.404, 16.254], [2.984, 1.546, 16.598], [8.097, 6.567, 14.217], [0.633, 2.073, 15.974], [7.955, 9.688, 17.817], [1.686, 3.633, 14.804]]}, "structure_after_r2SCAN": {"cell_angstrom": [10.5, 10.5, 29.0], "elements": "O Si Si O O Si Si O O Si O O Si O O O O O Si O O O O O O O O O Si O O Si O O O Si Si O O O Si O O O Si O O Si O O Si Si Si O Si O O O O Si O O Si Si Si O Si Si O O O O Hf Hf O Hf Hf O O O Hf Hf O O O O O O O O O O Hf O O O Hf Hf Hf O O O O O O Hf O Hf O O O O O O O O O Hf Hf Hf O O O Hf O O O Hf O O Hf Hf Hf O O Hf O O Hf O O Hf O Hf O O O O Gd Al O Al O Al Al O Al O Al O O Gd O O", "tags": "10001011111010010011000010101010111011110000100001011100011010100010011012111211221212221212222112122111222112121122222121111112121121222211112211111111111111111111", "positions_angstrom": [[0.095, 10.462, 10.209], [2.773, 7.508, 6.219], [5.548, 6.995, 7.023], [3.584, 1.217, 7.964], [2.64, 1.23, 10.326], [3.217, 6.475, 8.729], [0.026, 4.904, 10.674], [3.005, 2.79, 12.304], [4.588, 10.043, 10.079], [4.858, 9.75, 11.712], [8.284, 2.521, 9.32], [2.497, 7.604, 7.818], [2.645, 1.233, 11.946], [8.548, 8.969, 6.061], [0.393, 4.509, 6.798], [9.14, 10.122, 12.215], [6.854, 7.806, 7.535], [10.115, 5.268, 9.16], [4.017, 0.956, 9.49], [4.475, 8.301, 12.214], [9.142, 8.653, 8.631], [6.147, 5.694, 6.261], [2.276, 0.732, 5.832], [8.913, 0.657, 7.598], [1.442, 4.111, 10.766], [10.33, 0.14, 5.454], [1.162, 0.769, 12.504], [8.212, 4.478, 7.505], [0.224, 10.102, 11.801], [4.796, 1.503, 5.682], [9.301, 4.047, 11.289], [2.027, 4.667, 6.751], [2.738, 6.772, 10.317], [7.858, 1.9, 11.829], [5.159, 2.043, 9.913], [0.05, 9.358, 9.052], [5.403, 3.63, 9.703], [3.831, 0.3, 12.484], [6.403, 10.144, 12.1], [1.133, 8.714, 11.96], [6.69, 4.342, 6.962], [7.545, 0.778, 5.338], [4.416, 7.71, 6.067], [2.776, 3.269, 6.342], [7.767, 0.289, 11.545], [5.593, 3.934, 8.104], [2.401, 5.958, 5.783], [9.656, 5.201, 7.613], [9.346, 6.672, 7.002], [4.758, 2.81, 14.412], [8.824, 0.057, 6.066], [2.915, 4.196, 11.411], [1.32, 7.447, 10.898], [0.75, 8.027, 9.557], [1.202, 10.078, 6.159], [2.55, 5.073, 8.239], [4.798, 6.534, 8.383], [0.37, 6.27, 11.488], [4.073, 4.341, 10.293], [6.364, 1.635, 6.095], [6.688, 4.042, 10.614], [6.475, 1.238, 7.677], [8.042, 3.149, 10.81], [3.366, 1.736, 6.448], [7.773, 1.135, 8.66], [0.888, 9.844, 7.749], [7.371, 7.326, 14.98], [8.456, 7.984, 7.327], [6.737, 3.186, 5.85], [3.287, 5.138, 12.69], [7.656, 0.116, 9.912], [1.851, 8.677, 5.566], [4.662, 3.39, 19.289], [4.792, 2.077, 22.983], [8.366, 1.498, 18.041], [7.936, 2.983, 19.43], [0.982, 7.901, 16.51], [3.041, 0.928, 23.407], [2.133, 6.135, 17.513], [8.021, 7.112, 19.138], [3.038, 9.994, 21.88], [6.544, 9.992, 21.878], [0.899, 0.992, 17.911], [4.791, 3.33, 21.401], [5.754, 6.954, 14.901], [6.544, 8.62, 23.348], [10.042, 8.619, 23.359], [8.302, 8.582, 21.396], [3.099, 2.074, 19.131], [3.039, 6.181, 23.408], [4.828, 9.867, 17.768], [4.792, 0.605, 21.592], [10.039, 4.739, 21.884], [8.291, 5.857, 21.588], [6.542, 0.928, 23.406], [3.212, 7.228, 19.867], [1.631, 5.085, 15.933], [4.791, 7.327, 22.98], [1.585, 6.411, 19.393], [1.283, 8.581, 21.396], [8.294, 3.332, 21.399], [6.606, 9.542, 19.724], [6.152, 1.902, 19.225], [6.269, 1.492, 16.384], [1.29, 0.608, 21.591], [3.038, 4.74, 21.886], [4.79, 5.854, 21.593], [1.294, 3.066, 19.202], [6.464, 4.383, 19.786], [6.543, 3.369, 23.354], [3.257, 9.845, 19.766], [8.293, 0.608, 21.588], [2.362, 9.053, 17.139], [10.617, 7.439, 18.374], [1.29, 3.33, 21.404], [3.037, 8.62, 23.348], [6.541, 6.179, 23.407], [8.293, 2.075, 22.982], [6.541, 4.741, 21.883], [9.13, 6.012, 18.094], [4.792, 8.58, 21.396], [5.167, 6.824, 17.903], [1.137, 3.575, 17.268], [8.034, 2.647, 16.211], [7.07, 4.287, 15.539], [9.68, 9.879, 19.735], [10.408, 4.973, 19.575], [8.293, 7.327, 22.979], [9.55, 3.574, 15.237], [10.037, 3.367, 23.358], [6.551, 0.27, 18.004], [2.896, 0.224, 17.997], [1.288, 7.328, 22.981], [2.822, 4.549, 19.72], [10.038, 6.176, 23.408], [10.041, 9.989, 21.882], [10.041, 0.924, 23.409], [1.289, 5.856, 21.592], [4.663, 8.344, 19.255], [8.376, 4.064, 17.823], [10.192, 5.919, 16.197], [5.555, 5.546, 16.48], [3.041, 3.37, 23.359], [1.29, 2.074, 22.986], [4.888, 3.691, 17.293], [7.696, 6.507, 16.455], [1.834, 6.951, 14.928], [7.617, 8.894, 14.963], [3.785, 7.059, 13.851], [3.499, 3.856, 14.026], [9.085, 1.029, 15.57], [9.873, 0.773, 18.743], [10.37, 9.226, 15.71], [8.729, 5.186, 15.219], [8.767, 9.81, 15.887], [3.792, 5.211, 15.316], [8.278, 8.783, 19.462], [9.988, 2.268, 19.7], [4.713, 2.288, 16.026], [3.216, 1.416, 16.375], [8.29, 6.398, 14.022], [0.806, 1.913, 15.72], [8.127, 9.545, 17.583], [1.872, 3.533, 14.637]]}, "run_times": ["melt and quench of 2 cells with the learned potential PET-MAD, 64 runs (164 atoms): 2,095 to 5,584 s each on 4 vCPUs (AMD EPYC, Intel Xeon).", "r²SCAN relaxation in VASP, 128 runs (164 atoms): 663 to 18,390 s each on 16 vCPUs (AMD EPYC, Intel Xeon).", "HSE06 single point in VASP, 4 runs (164 atoms): 1,049 to 1,639 s each on 16 vCPUs (AMD EPYC, Intel Xeon)."]}